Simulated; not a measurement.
{"formula": "NaPuCl5", "space_group": "C2/c", "property": "relaxed structure and formation energy", "method": {"name": "r²SCAN+U (U = 1 eV on Pu)", "program": "dft", "known_error": "On 18 oxides and halides of Np and Pu in our tests, each left out of the fit of its elements' energies, it missed measured formation enthalpies by 0.04 eV per atom on average, but, partly against estimated enthalpies, it put some halides 0.05 to 0.27 too low."}, "notes": ["The values with spin–orbit coupling rest on a further run, with no atom moved and the spins started along c. All the others leave it out.", "The hull is built from a list of measured and predicted phases of these elements, in the same method. Most of those were relaxed by a learned potential and then loosely by DFT, which in a few left the potential's cell as it was.", "The energies of the metals with a U, and of O₂, F₂ and Cl₂, each have a shift that is fitted to measured formation enthalpies.", "The density takes Pu's mass number as 244.", "A label such as Cl1 counts that element's sites, in the structure's order.", "The formation energy is relative to bcc Na, Pu's fitted energy and Cl₂'s fitted energy.", "Our list of phases has no other structure of this formula, so none was compared.", "The moments on plutonium are the spins alone, without the orbital moment, which opposes the spin and is usually as large or larger. The real moments on plutonium, and their order, may be quite different, or they may vanish.", "Plutonium has no stable isotope, so this crystal is radioactive.", "The formation energy isn't corrected for spin–orbit coupling.", "In our tests on NpO₂ and PuO₂, the gap in r²SCAN+U was 0.9 to 1.4 eV too narrow (against the measured gaps in McCleskey et al., J. Appl. Phys. 113, 013515, 2013).", "r²SCAN+U can choose the wrong magnetic order, or give one to a crystal that really has none."], "caution": "Some of these results are doubtful; see the notes after them.", "structure": {"cell": {"a": 8.709, "b": 11.226, "c": 8.141, "beta": 94.05}, "sites": [["Na", "4a", 0, 0, 0], ["Pu", "4e", 0, 0.4175, 0.25], ["Cl", "4e", 0, 0.1845, 0.25], ["Cl", "8f", 0.0524, 0.374, 0.5713], ["Cl", "8f", 0.2028, 0.0936, 0.7722]], "relaxed_in": "r²SCAN+U (U = 1 eV on Pu)", "before_relaxation": {"source": "a calculated one from the Alexandria database", "space_group": "C2/c", "cell": {"a": 8.801, "b": 11.443, "c": 8.128, "beta": 92.71}, "sites": [["Na", "4a", 0, 0, 0], ["Pu", "4e", 0, 0.415, 0.25], ["Cl", "4e", 0, 0.1861, 0.25], ["Cl", "8f", 0.0515, 0.3768, 0.5699], ["Cl", "8f", 0.2048, 0.0922, 0.7655]]}}, "values": {"formation_energy_eV_per_atom": -2.042, "energy_above_hull_meV_per_atom": 15, "band_gap_eV": 1.34, "gap_is_direct": false, "least_direct_gap_eV": 1.36, "density_g_per_cm3": 3.72, "volume_Å3_per_atom": 28.35, "magnetic_order": "ferromagnetic", "kind_of_order_is_decided_in_this_method": false, "net_moment_μB_per_formula_unit": 4.0, "band_gap_with_spin_orbit_eV": 1.38, "dimensions_of_bonding": 3, "is_polar": false, "nearest_neighbours_Å": {"Pu–Cl": 2.61, "Na–Cl": 2.85}, "neighbours": {"Na": "6 Cl (2 at 2.85, 2 at 2.90 and 2 at 2.93 Å) [NaCl₆ octahedron, angles 75 to 105°]", "Pu": "7 Cl at 2.61 to 2.81 Å", "Cl1": "1 Pu at 2.62 Å and 2 Na at 2.90 Å", "Cl2": "2 Pu at 2.67 and 2.81 Å (109° apart)", "Cl3": "1 Pu at 2.61 Å and 2 Na at 2.85 and 2.93 Å"}, "lowest_mixture_of_other_formulas": [{"formula": "Na2PuCl6", "space_group": "P4_2/mnm", "share_of_atoms": 0.643, "formation_energy_eV_per_atom": -2.075, "structure_is_from": "OQMD"}, {"formula": "PuCl4", "space_group": "I4_1/a", "share_of_atoms": 0.357, "formation_energy_eV_per_atom": -2.027, "structure_is_by_analogy": true}], "energy_above_that_mixture_meV_per_atom": 15}, "notes_on_the_results": {"notes": ["DFT reaches this structure both by itself and after a learned potential has taken the relaxation's first steps. No distortion of lower symmetry was looked for, except any that an order of spins or orbitals brings, so the crystal may be unstable against one.", "Through its 6 Cl, Na shares faces with 2 Na, and corners with 6 Pu. Through its 7 Cl, Pu shares edges with 2 Pu, and corners with 6 Na.", "The magnetic order is undecided, since the lowest states are too close to rank with confidence.", "The gap depends on the order: in r²SCAN+U and on the same k-points, another state, with opposed spins and no net moment, has a gap that is 0.05 eV wider.", "Occupations of the f shells' natural orbitals, out of 1 for each spin, with U = 1 eV on Pu: Pu, majority 0.99 × 4, 0.20, 0.18, 0.09 and minority 0.12, 0.10, 0.07, 0.05, 0.04, 0.03, 0.02. These 5f orbitals are found without spin–orbit coupling, which would mix them, so the real states are combinations of them.", "The electrons with a U may settle in several states, and this is the lowest that a search found in this cell.", "The band gap is indirect, from a point near k = (0, 0.33, 0) to the zone-boundary point k = (0, 1, 0). Both edges of the gap belong to the majority spin. The least direct gap within one spin lies at the zone-boundary point k = (0, 1, 0). Here k is in the reciprocal axes of the conventional cell."]}, "run_times": {"relaxation_and_ground_state": ["The learned potential PET-OMat, first guess at the structure, which DFT may not use (14 atoms): 8 s on 4 vCPUs (AMD EPYC).", "r²SCAN+U single point, 14 runs (spin-polarised): from 32 s (14 atoms, 18 k-points, light settings) to 2.3 min (14 atoms, 24 k-points) on 4 vCPUs (Intel Xeon), summing to 17 min.", "r²SCAN+U single point, 10 runs (spin-polarised): from 26 s (28 atoms, 8 k-points, light settings) to 3.0 min (28 atoms, 96 k-points) on 16 vCPUs (Intel Xeon), summing to 13 min.", "r²SCAN+U single point (56 atoms, 48 k-points, spin-polarised): 5.7 min on 32 vCPUs (Intel Xeon).", "r²SCAN+U search for the lowest filling of the orbitals, 3 runs (14 atoms, 8 k-points, spin-polarised, light settings): 34 s to 2.8 min each on 4 vCPUs (Intel Xeon), summing to 4.1 min.", "r²SCAN+U relaxation, 2 runs (14 atoms, spin-polarised): 51 s (16 k-points, 5 steps) and 1.8 min (24 k-points, 10 steps) on 16 vCPUs (Intel Xeon).", "r²SCAN+U single point with band energies, 3 runs (14 atoms, spin-polarised): from 20 s (16 k-points, bands at 17 k-points) to 2.2 min (192 k-points, bands at 14 k-points) on 16 vCPUs (Intel Xeon), summing to 4.3 min.", "r²SCAN+U+SOC single point with band energies (14 atoms, 16 k-points, bands at 17 k-points): 3.1 min on 16 vCPUs (Intel Xeon).", "Together these used 11 vCPU-hours."]}}